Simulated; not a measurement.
{"material": "amorphous Hf₉₁Zr₉ oxynitride with 47% N", "family": "amorphous high-κ oxides", "design": {"base": "Hf", "second": "Zr", "second_percent": 9, "third": null, "third_percent": 0, "fourth": null, "fourth_percent": 0, "nitrogen": 47}, "nominal_atomic_percent": {"Hf": 34.74, "N": 29.06, "O": 32.77, "Zr": 3.44}, "method": "One cell of this glass, which learned potentials quenched from the melt and DFT then relaxed. One cell's values scatter about the glass's. Springs kept the hot anions from pairing. So fast a quench leaves more disorder than a real glass has, and the composition may really crystallise or unmix. VASP then calculated the cells in r²SCAN+rVV10 at one k-point, without spin. A cell counts as relaxed if no force is over 0.15 eV/Å. A learned potential proposes how the ions follow a strain or a field, and directions in which it slides are pinned. That can leave one cell's modulus a fifth too high. The moduli are Voigt's averages, an upper bound. Neighbours are counted within 1.32 times the cation's usual distance to its three nearest anions, and their means are over the cations. The mean bond length averages each kind of bond's median. The formation energy is from the elements' crystals and molecules, whose runs had their own cutoff and k-meshes, with no correction. The electrons' responses are plain r²SCAN's. The spectrum is of independent electrons on a finer mesh, with the empty bands raised by HSE06's shift. Tauc's line is fitted where α is 30,000 to 200,000 per cm, and no gap is given where it ends well below the cells' lowest transitions. The index is at 633 nm, from ε∞ in a finite field, with that spectrum's dispersion.", "check_against_measurements": {"summary": "Against measurements on dense films and bulk glasses of oxides and oxynitrides, this method's mean error, and its root-mean-square error in a change, were: density 1% low and 5% (45 cases); Young's modulus 18% low and 21% (29 cases); index 1% high and 3% (34 cases); dielectric constant κ 3% low and 37% (76 cases); Tauc gap 13% low and 23% (31 cases, and 1 with no value). Over amorphous materials of all sorts, they were 1% high and 2% for 50 bond lengths, and 1% high and 13% for 53 coordination numbers. No formation energy or thermal conductivity was compared.", "properties": {"density": {"bar": "met", "least_change_taken_as_resolved": "12%"}, "Young's modulus": {"bar": "missed, with an error in a change of 21% (23% among films), against a bar of 11% and 64% for predicting no change", "least_change_taken_as_resolved": "26%"}, "refractive index": {"bar": "missed, with an error in a change of 4.1% among films, against a bar of 3.5% and 19% for predicting no change", "least_change_taken_as_resolved": "7%"}, "dielectric constant κ": {"bar": "missed, with an error in a change of 37% (45% among films), against a bar of 15% and 90% for predicting no change", "least_change_taken_as_resolved": "57%"}, "Tauc gap": {"bar": "missed, with an error in a change of 23%, against a bar of 9% and 39% for predicting no change", "least_change_taken_as_resolved": "26%"}, "mean bond length": {"bar": "missed, with an error in a change of 2.7% among films, against a bar of 2% and 22% for predicting no change", "least_change_taken_as_resolved": "4%"}, "mean coordination number": {"bar": "missed, with an error in a change of 13% (15% among films), against a bar of 10% and 69% for predicting no change", "least_change_taken_as_resolved": "17%"}}}, "atoms_in_the_cell": {"Hf": 34, "N": 28, "O": 32, "Zr": 3}, "density_g_per_cm3": 9.65, "mean_coordination": 5.892, "mean_bond_length_angstrom": 2.134, "formation_energy_ev_per_atom": -2.739, "failures": ["It gave no elastic constants. They came out unstable, which this method's noise can cause."], "structure_from_the_learned_potential": {"cubic_cell_side_angstrom": 10.758, "positions_angstrom": {"Hf": [[2.711, 0.696, 8.037], [0.298, 2.768, 8.562], [6.931, 6.393, 6.929], [4.36, 1.365, 10.509], [1.492, 7.406, 0.121], [6.731, 4.322, 3.916], [7.075, 3.766, 9.975], [0.604, 3.181, 2.885], [2.104, 5.607, 7.783], [10.298, 5.577, 5.489], [1.139, 0.488, 0.258], [9.854, 8.774, 9.317], [5.014, 3.822, 7.275], [4.729, 8.824, 7.118], [9.567, 5.8, 2.513], [7.453, 6.991, 0.341], [1.626, 8.605, 7.367], [6.816, 0.767, 2.684], [8.646, 2.307, 5.481], [7.841, 9.728, 5.749], [9.427, 9.283, 1.716], [6.048, 1.028, 7.686], [4.214, 5.748, 4.776], [1.331, 8.163, 4.302], [1.798, 3.198, 5.727], [9.987, 5.536, 8.77], [4.677, 6.504, 9.394], [4.254, 6.998, 1.821], [9.271, 2.121, 0.972], [6.229, 9.646, 9.974], [3.707, 2.493, 2.658], [10.415, 0.166, 7.033], [3.799, 10.056, 2.246], [6.771, 7.754, 3.596]], "N": [[4.588, 10.577, 8.961], [8.698, 4.926, 4.317], [3.348, 7.432, 8.129], [0.947, 10.152, 8.599], [6.041, 4.941, 5.767], [8.287, 7.474, 2.171], [1.008, 4.615, 9.534], [3.24, 4.66, 6.275], [1.23, 1.679, 7.01], [5.717, 6.05, 3.07], [4.845, 0.824, 3.343], [6.231, 5.267, 8.576], [2.968, 0.785, 1.19], [0.242, 1.237, 2.05], [0.642, 9.539, 5.729], [9.22, 0.366, 5.249], [2.366, 1.973, 9.671], [0.173, 9.297, 0.298], [5.931, 10.355, 6.165], [3.23, 6.092, 0.235], [7.403, 2.345, 3.763], [3.119, 9.905, 6.585], [5.558, 7.67, 0.162], [9.863, 3.894, 1.774], [2.322, 1.882, 4.169], [0.379, 4.423, 7.076], [0.577, 7.288, 8.86], [4.092, 1.887, 6.781]], "O": [[8.538, 0.282, 1.663], [7.301, 5.076, 0.684], [10.556, 6.889, 3.941], [4.549, 3.875, 3.788], [2.203, 3.705, 1.823], [2.995, 6.94, 3.606], [2.532, 9.931, 3.819], [8.998, 3.857, 9.398], [7.288, 0.208, 8.977], [8.93, 5.996, 7.052], [3.695, 4.652, 8.819], [5.62, 10.747, 0.84], [5.112, 7.406, 5.72], [9.017, 9.453, 7.558], [0.237, 6.569, 1.281], [1.021, 4.595, 4.356], [4.485, 3.109, 0.764], [5.161, 8.643, 2.77], [6.235, 8.02, 8.304], [0.038, 9.348, 3.151], [5.553, 2.589, 9.082], [8.161, 9.032, 10.659], [9.477, 1.957, 7.442], [6.924, 2.57, 6.728], [8.822, 6.92, 9.627], [10.568, 2.425, 4.671], [10.371, 1.592, 10.147], [7.299, 2.325, 0.625], [7.358, 9.8, 3.694], [2.823, 8.517, 1.265], [7.714, 7.752, 5.412], [1.323, 6.916, 6.101]], "Zr": [[0.551, 0.403, 4.088], [2.651, 4.077, 10.617], [3.908, 0.546, 5.198]]}}, "structure_relaxed_by_dft": {"cubic_cell_side_angstrom": 10.763, "positions_angstrom": {"Hf": [[2.739, 0.683, 8.0], [0.351, 2.734, 8.57], [6.991, 6.39, 6.979], [4.355, 1.362, 10.493], [1.443, 7.446, 0.155], [6.717, 4.326, 3.972], [7.015, 3.764, 10.078], [0.613, 3.209, 2.871], [2.1, 5.607, 7.812], [10.337, 5.606, 5.513], [1.147, 0.471, 0.247], [9.817, 8.736, 9.304], [5.01, 3.827, 7.296], [4.758, 8.822, 7.067], [9.501, 5.806, 2.54], [7.431, 6.982, 0.347], [1.636, 8.598, 7.351], [6.851, 0.832, 2.623], [8.682, 2.333, 5.488], [7.881, 9.733, 5.693], [9.38, 9.27, 1.716], [6.095, 1.039, 7.686], [4.197, 5.777, 4.797], [1.307, 8.181, 4.271], [1.83, 3.194, 5.72], [9.976, 5.478, 8.829], [4.678, 6.53, 9.379], [4.229, 7.005, 1.821], [9.288, 2.162, 0.908], [6.214, 9.629, 9.965], [3.735, 2.526, 2.652], [10.421, 0.168, 7.047], [3.813, 10.074, 2.231], [6.714, 7.759, 3.65]], "N": [[4.613, 10.589, 8.944], [8.691, 4.94, 4.346], [3.376, 7.421, 8.048], [0.967, 10.133, 8.585], [6.027, 4.99, 5.825], [8.228, 7.479, 2.187], [1.013, 4.565, 9.541], [3.242, 4.669, 6.304], [1.238, 1.675, 6.999], [5.669, 6.05, 3.086], [4.866, 0.845, 3.306], [6.266, 5.265, 8.647], [2.972, 0.809, 1.18], [0.254, 1.282, 2.01], [0.655, 9.552, 5.711], [9.273, 0.38, 5.25], [2.386, 1.964, 9.647], [0.131, 9.285, 0.271], [5.982, 10.363, 6.164], [3.194, 6.14, 0.197], [7.396, 2.352, 3.803], [3.139, 9.902, 6.556], [5.535, 7.675, 0.175], [9.863, 3.907, 1.78], [2.342, 1.887, 4.148], [0.386, 4.405, 7.093], [0.562, 7.249, 8.866], [4.119, 1.894, 6.762]], "O": [[8.591, 0.307, 1.654], [7.288, 5.074, 0.786], [10.55, 6.886, 3.92], [4.562, 3.869, 3.847], [2.238, 3.748, 1.837], [2.973, 6.947, 3.621], [2.533, 9.958, 3.81], [8.962, 3.805, 9.566], [7.314, 0.184, 8.975], [8.956, 5.933, 7.092], [3.709, 4.678, 8.833], [5.588, 10.719, 0.816], [5.154, 7.467, 5.61], [9.036, 9.43, 7.534], [0.165, 6.572, 1.262], [1.023, 4.59, 4.382], [4.522, 3.122, 0.744], [5.146, 8.642, 2.766], [6.207, 7.996, 8.321], [0.038, 9.363, 3.116], [5.559, 2.578, 9.086], [8.152, 9.004, 10.668], [9.493, 1.964, 7.44], [6.947, 2.593, 6.726], [8.792, 6.895, 9.613], [10.594, 2.42, 4.64], [10.398, 1.554, 10.118], [7.252, 2.287, 0.742], [7.39, 9.797, 3.654], [2.779, 8.537, 1.303], [7.743, 7.743, 5.451], [1.282, 6.919, 6.099]], "Zr": [[0.555, 0.41, 4.069], [2.67, 4.1, 10.632], [3.94, 0.56, 5.163]]}}, "run_times": ["melt and quench on the learned potential PET-MAD-S 1.6 (with VASP's single points, to correct its pressure), 6 runs (97 to 102 atoms): 5,215 to 10,758 s each on 4 vCPUs (AMD EPYC).", "r²SCAN+rVV10 relaxation in VASP, 6 runs (97 to 102 atoms): 355 to 1,666 s each on 16 vCPUs (AMD EPYC, Intel Xeon).", "r²SCAN response to a field in VASP, 4 runs (97 to 102 atoms): 1,143 to 2,655 s each on 16 vCPUs (AMD EPYC, Intel Xeon).", "r²SCAN+rVV10 force constants in VASP, 4 runs (97 to 102 atoms): 353 to 906 s each on 16 vCPUs (AMD EPYC, Intel Xeon).", "r²SCAN+rVV10 elastic constants in VASP, with no result, 2 runs: 1,196 to 1,283 s each on 16 vCPUs (AMD EPYC).", "HSE06 levels in VASP, 4 runs (97 to 102 atoms): 167 to 248 s each on 16 vCPUs (AMD EPYC, Intel Xeon).", "r²SCAN optical spectrum in VASP, 4 runs (97 to 102 atoms): 358 to 947 s each on 16 vCPUs (AMD EPYC, Intel Xeon).", "r²SCAN+rVV10 elastic constants in VASP, 4 runs (97 to 102 atoms): 510 to 1,602 s each on 16 vCPUs (AMD EPYC, Intel Xeon)."]}